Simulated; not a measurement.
{"formula": "LaY7O12", "space_group": "C2/c", "property": "point defect", "of": {"defect": "Y on La's site"}, "method": {"name": "r²SCAN supercell at one k-point, searched from several starting structures in PBEsol, corrected for its size, and set against HSE06's band edges", "program": "VASP 6.6.1, with our DFT code for the band edges and the permittivity, and pydefect 0.10.1 for the correction", "known_error": "This sort of defect wasn't checked systematically, but donors' levels deeper than 0.1 eV were 0.4 eV from measured ones on average, and anion vacancies' 0.6 eV; formation energies were 0.5 eV off for Schottky and Frenkel pairs, nearly all in halides, and a like calculation of neutral oxygen vacancies was 0.8 eV off."}, "notes": ["Charges from +2 to −2 were calculated, in a supercell of 80 atoms whose images lie 10.7 Å apart. There, at one mean-value k-point, away from Γ, VASP relaxed 15 defect structures with PBEsol, and then, with r²SCAN, the best at each charge that the defect held. A relaxation stops, often at its first step in the second functional, once it is predicted to gain under 4 meV more in the first or 8 meV in the second, and that gain is counted. One that runs out of steps may have up to 50 meV left. The size correction (after Kumagai and Oba) uses a static permittivity of 13.7 to 13.8 by axis.", "The remaining notes are on the crystal's structure and ground state.", "The gap in r²SCAN is typically 20 to 30% too narrow, by our tests."], "caution": "Some of these results are doubtful; see the notes after them.", "values": {"host_band_gap_eV": 5.57, "stable_charges": [0, -1], "transition_levels": [{"charges": "0/-1", "above_valence_band_eV": 5.12, "below_conduction_band_eV": 0.45}], "formation_energy_with_fermi_level_at_valence_band_top_eV": {"0": -0.21, "-1": 4.9, "-2": 10.86}, "formation_energy_with_fermi_level_in_mid_gap_eV": -0.21, "growth_for_these_energies": {"favours_the_defect": "most", "chemical_potentials_from_elements_at_0_K_eV": {"Y": -0.47, "La": 0.0}, "in_equilibrium_with": ["the phases into which the crystal would decompose, in its place", "solid Y₂O₃ from the Materials Project"]}, "unpaired_electrons": {"0": 0, "-1": 1}}, "structure": {"cell": {"a": 15.083, "b": 10.706, "c": 10.697, "beta": 134.75}, "sites": [["La", "4a", 0, 0, 0], ["Y", "4b", 0, 0.5, 0], ["Y", "4e", 0, 0.2235, 0.25], ["Y", "4e", 0, 0.7151, 0.25], ["Y", "8f", 0.2194, 0.2513, 0.721], ["Y", "8f", 0.2463, 0.4982, 0.5269], ["O", "8f", 0.0967, 0.3718, 0.4577], ["O", "8f", 0.1067, 0.1333, 0.7555], ["O", "8f", 0.1278, 0.3584, 0.0296], ["O", "8f", 0.1333, 0.1453, 0.2381], ["O", "8f", 0.1407, 0.404, 0.7699], ["O", "8f", 0.1463, 0.107, 0.5146]], "relaxed_in": "r²SCAN", "starting_structure": "an ordered model of a disordered alloy, made by putting other elements into a structure from the Materials Project or the Crystallography Open Database and relaxing it with the learned potential PET-OMat"}, "ground_state": {"method": "r²SCAN", "program": "our DFT code", "energy_above_hull_meV_per_atom": 13, "magnetic_order": "none"}, "notes_on_the_results": {"notes": ["Its formation energy is below zero at every Fermi level, so either the crystal takes up this defect in bulk, or a competing phase that would limit it isn't listed.", "Aligned by the mean electrostatic potential, HSE06's valence-band top lies 0.72 eV below r²SCAN's, and its conduction-band bottom 0.23 eV above r²SCAN's, whose gap is 4.61 eV with the supercell's settings. Unless it is said below, a deep level stays put while those edges move, so its depth changes by that edge's shift.", "At a charge of 0, it has 6 O at 2.29 to 2.32 Å, where La had 6 O at 2.39 to 2.43 Å. At a charge of −1, with one unpaired electron and 73% of the atoms' spin on one La and three Y, it has 6 O at 2.25 to 2.31 Å, where La had 6 O at 2.39 to 2.43 Å. At a charge of +1 the defect has the localised hole. 63% of its orbital is on one O, with 8% on another O nearby. The first O's 4 bonds to Y, of 2.27 to 2.34 Å, lengthen by between 0.05 and 0.24 Å.", "At a charge of +2 it or the atoms near it can rearrange, but the best such structure that was found misses being stable by 0.57 eV where it comes nearest: it has 6 O at 2.15 to 2.32 Å, where La had 6 O at 2.39 to 2.43 Å, and lies 0.3 Å off the site, and 2 O atoms have moved 0.7 to 0.9 Å off their sites.", "These energies put the crystal 13 meV per atom above its competing phases of other formulas, which is within the functional's error, so it is taken as level with them, which narrows the chemical potentials' range or fixes them.", "The following capture's numbers are only for information, and aren't settled, since the energy of one of its two charges isn't. At a charge of +1 the defect can capture an electron from the conduction-band bottom, which frees 5.09 eV. The atoms then move, by 2.3 amu^½ Å in mass-weighted distance, and give 1.04 eV to phonons, so the emission peaks at 4.04 eV. Of that relaxation, 0.32 eV is the correction for the cell's size, mostly for the ions' polarisation beyond it. The motion and its forces are only those within the cell. By the forces that set off that motion, the phonons' mean energy is 47 meV, and so the Huang–Rhys factor is 22. That makes the band 0.52 eV wide at half its height in the cold, and 0.61 eV at 300 K. The two states' parabolas cross 3.9 eV up, which is the classical barrier to capture without light. Any error in HSE06's gap passes into these energies.", "Much of the conduction-band bottom lies on La, whose 4f levels r²SCAN misplaces, so the defect's levels are less sure than usual.", "A hole traps itself beside it by 0.48 eV, and in the perfect crystal by 0.56 eV, so the defect hardly binds it, and the energy and levels at a charge of +1 aren't counted.", "These numbers aren't settled, and are only for information. With the Fermi level at the valence-band top, the formation energy came out at −0.13 eV at a charge of +2 and −0.70 eV at +1. A localised carrier's energy is from an orbital of the distorted cell without it, and moves with its band edge from r²SCAN to HSE06. Counted from the valence-band top, the runs put the level (+1/0) at 0.48 eV.", "O₂ is taken as no richer than at 1000 K and 1 bar, and all else is at 0 K. With the Fermi level less than 0.67 eV below the conduction-band bottom its energy is below zero, so it would form until it had pushed the Fermi level back.", "An electron that might trap itself beside it wasn't sought. Only the nearest neighbours are listed, so longer bonds may be left out. Where Y has a partly filled d shell, its levels are less sure, since r²SCAN misplaces such a shell. HSE06 often makes so wide a gap too narrow, by a few tenths of an eV or, in the widest, by over 2 eV, so levels may lie further from one edge or both than is given, and one just inside the true gap may be missed. The edges' error also passes into the formation energies of charged states, and of those with a shallow or localised carrier."]}, "run_times": {"this_property": ["Our DFT code, r²SCAN single point (40 atoms, 24 k-points): 9 s on 16 vCPUs (AMD EPYC).", "Our DFT code, HSE06 single point with band energies (40 atoms, 2×2×2 k-mesh, bands at 3 k-points): 4.6 min on 16 vCPUs (AMD EPYC).", "Our DFT code, r²SCAN single point with band energies (40 atoms, 32 k-points, bands at 4 k-points): 17 s on 16 vCPUs (AMD EPYC).", "Our DFT code, r²SCAN DFPT Γ-point phonons, permittivity and Born charges with their ground state (40 atoms, 24 k-points, further k-points of its own for the field's response): 3.0 min on 16 vCPUs (AMD EPYC).", "pydefect, finite-size charge corrections, 21 runs: 2 to 6 s each on 4 vCPUs (AMD EPYC), summing to 63 s.", "Its runs, timed or not, include those on the perfect crystal, and any on an element, but not those behind its hull of competing phases."]}}